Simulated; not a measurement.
{"formula": "Sr2Mg4AlSn3", "space_group": "P-4m2", "property": "Mössbauer parameters", "of": {"nucleus": "119Sn"}, "method": {"name": "r²SCAN", "program": "dft", "known_error": "In our tests its isomer shifts missed 27 measured ones by 0.12 mm/s on average, and its splittings were typically a quarter off, and too large for tin(II)."}, "notes": ["The parameters are for atoms at rest. Velocities are for the γ ray of 23.87 keV. The splitting has the sign of eQVzz, for the excited level's tabulated quadrupole moment Q of −132 mb (Stone, IAEA, INDC(NDS)-0833, 2021). A site's number counts its element's sites in the structure's order.", "The isomer shift is against CaSnO₃ or SnO₂, from the density at the nucleus by a straight line that is fitted to the measured shifts of 27 sites. How well it ranks similar crystals hasn't been tested.", "Spin–orbit coupling is left out, which can move the gradients at and beside Sn. In our tests it moved some heavy elements' by next to nothing, and Bi's in Bi₂Se₃ by over half."], "structure": {"cell": {"a": 4.691, "c": 12.323}, "sites": [["Sr", "2g", 0, 0.5, 0.2544], ["Mg", "1a", 0, 0, 0], ["Mg", "1b", 0.5, 0.5, 0], ["Mg", "2g", 0, 0.5, 0.6341], ["Al", "1c", 0.5, 0.5, 0.5], ["Sn", "1d", 0, 0, 0.5], ["Sn", "2g", 0, 0.5, 0.8598]], "relaxed_in": "r²SCAN", "starting_structure": "a calculated one from the Alexandria database"}, "values": {"sites": {"Sn1": {"isomer_shift_mm_per_s": 2.06, "quadrupole_splitting_mm_per_s": 1.21, "Vzz_1e21_V_per_m2": -14.6, "asymmetry": 0, "Vzz_axis": "along c"}, "Sn2": {"isomer_shift_mm_per_s": 1.79, "quadrupole_splitting_mm_per_s": -0.03, "Vzz_1e21_V_per_m2": 0.34, "asymmetry": 0.52, "Vzz_axis": "at right angles to c"}}, "mean_isomer_shift_mm_per_s": 1.88}, "ground_state": {"method": "r²SCAN", "program": "dft", "energy_above_hull_meV_per_atom": 57, "magnetic_order": "none"}, "notes_on_the_results": {"notes": ["By Löwdin's projections, Sn1's valence shell holds 1.54 s and 3.36 p electrons, of which the p orbital along the axis of Vzz holds 1.33 electrons, and the two across it 1.01 each on average; Sn2's valence shell holds 1.53 s and 4.07 p electrons, of which the p orbital along the axis of Vzz holds 1.34 electrons, and the two across it 1.37 each on average. These counts move charge from anions to cations, so they compare only between sites with like neighbours, and to about 0.03 electron. In our tests such counts followed large changes of a gradient, but not always those of about 10%. In a few test crystals an s electron was worth about +3.6 mm/s of shift, and a p electron −0.4."]}, "run_times": {"this_property": ["r²SCAN single point with electric field gradients, 2 runs (10 atoms): 15 s (726 k-points) and 24 s (1,568 k-points) on 16 vCPUs (AMD EPYC).", "r²SCAN single point (10 atoms, 324 k-points): 36 s on 4 vCPUs (AMD EPYC).", "Together these used 13 vCPU-minutes."]}}